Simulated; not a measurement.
{"formula": "LiIrF6", "space_group": "R-3", "property": "effective masses", "method": {"name": "r²SCAN without spin–orbit coupling or phonons, as the bare bands' conductivity masses, averaged over each edge's carriers at 300 K", "program": "The DFT code and BoltzTraP2 26.3.1", "known_error": "We have no test on magnets or on bands as narrow as its electrons' and holes', whose masses depend strongly on the functional, and whose real carriers often hop as small polarons."}, "notes": ["A carrier's mass is the harmonic mean over directions.", "The distance to the next band is the least at one k-point, among the states within 0.1 eV of the edge.", "The masses are averaged over magnetic domains.", "Spin–orbit coupling on its heavy atoms can change the masses markedly.", "The moments are held in their order, which a real crystal may have lost at 300 K. Another order, even of nearly the same energy, can halve or double a heavy mass.", "The magnetic cell is 4 times as large as the crystal's primitive cell. That folds the bands, so the next band can be the same one, brought from another wavevector.", "The remaining notes are on the crystal's structure and ground state.", "The magnetic orders were compared without spin–orbit coupling, which is strong on Ir, and can change which is lowest.", "r²SCAN can choose the wrong magnetic order, or give one to a crystal that really has none."], "caution": "Some of these results are doubtful; see the notes after them.", "structure": {"cell": {"a": 4.995, "c": 13.638}, "sites": [["Li", "3a", 0, 0, 0], ["Ir", "3b", 0, 0, 0.5], ["F", "18f", 0.0133, 0.3753, 0.2477]], "relaxed_in": "r²SCAN", "starting_structure": "a measured one from the Crystallography Open Database"}, "values": {"electron_mass_mₑ": 34, "electron_masses_by_direction_mₑ": {"in the ab plane": 38, "along c": 27}, "electron_density_of_states_mass_mₑ": 19, "effective_density_of_conduction_states_at_300_K_per_cm3": 2.1e+21, "distance_to_the_next_conduction_band_of_its_spin_eV": 0.0, "hole_mass_mₑ": 27, "hole_masses_by_direction_mₑ": {"in the ab plane": 48, "along c": 14}, "hole_density_of_states_mass_mₑ": 15, "effective_density_of_valence_states_at_300_K_per_cm3": 1.4e+21, "distance_to_the_next_valence_band_of_its_spin_eV": 0.03}, "ground_state": {"method": "r²SCAN", "program": "dft", "energy_above_hull_meV_per_atom": 0, "magnetic_order": "antiferromagnetic"}, "notes_on_the_results": {"notes": ["The gap of these bands, 0.38 eV, is well under HSE06's, 1.89, so their edges may be other states than the real ones, or have other shapes.", "The remaining notes are on the crystal's structure and ground state.", "In its magnetic order, a distortion strains the crystal by up to 1.0% and shifts atoms by up to 0.03 Å, which is averaged out in the structure that is given.", "Without a U, the gap in r²SCAN of a compound with moments on an open d shell can be several times too narrow.", "By the formula's charges, its Ir has four 5d electrons, and in an octahedron spin–orbit coupling usually leaves such an ion with no moment (J = 0). So the real crystal may well have no moments on Ir, and no order of them. In our tests K₂OsBr₆ and Ba₂YIrO₆ kept their moments even with the coupling, though both are really non-magnetic (Warzanowski et al., doi:10.1103/PhysRevB.108.125120, 2023; and Hammerath et al., arXiv:1707.06027, 2017)."]}, "run_times": {"this_property": ["r²SCAN single point with band energies, 4 runs (32 atoms, 128 k-points, spin-polarised): from 41 s (bands at 74 k-points) to 1.9 min (bands at 320 k-points) on 16 vCPUs (AMD EPYC), summing to 5.4 min.", "BoltzTraP2, band interpolation and Boltzmann transport (32 atoms, 14 bands, 141 irreducible k-points): 4 s on 4 vCPUs (Intel Xeon).", "Together these used 87 vCPU-minutes."]}}